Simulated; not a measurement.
{"formula": "ZrTiMoCu", "space_group": "F-43m", "property": "relaxed structure and formation energy", "method": {"name": "r²SCAN", "program": "dft", "known_error": "On alloys and other crystals with few anions or none in our tests, it missed measured formation enthalpies by 0.05 eV per atom and volumes by 1.5% on average. Its competing phases and elements may have used any of our builds. Put on one zero, their energies agreed within 0.13 meV per atom in nine of ten, but about one magnetic run in fifty ended in another state."}, "notes": ["A learned potential took the relaxation's first steps, and DFT finished it. No distortion of lower symmetry was looked for, except any that an order of spins or orbitals brings, so the crystal may be unstable against one.", "The hull is built from a list of measured and predicted phases of these elements, in the same method. Most of those were relaxed by a learned potential and then loosely by DFT, which in a few left the potential's cell as it was.", "In our tests the cohesive energies of 22 transition metals missed by 0.4 eV per atom on average, and a compound carries its elements' errors in proportion.", "The states at the Fermi level are averaged over about 0.1 eV.", "Our list of phases has no other structure of this formula, so none was compared."], "values": {"formation_energy_eV_per_atom": -0.053, "energy_above_hull_meV_per_atom": 92, "cohesive_energy_eV_per_atom": 5.03, "band_gap_eV": 0.0, "states_at_fermi_level_per_eV_per_atom": 0.74, "unenhanced_sommerfeld_coefficient_mJ_per_K2_per_mol_of_atoms": 1.75, "density_g_per_cm3": 7.55, "volume_Å3_per_atom": 16.41, "magnetic_order": "none", "dimensions_of_bonding": 3, "is_polar": false, "nearest_neighbours_Å": {"Ti–Mo": 2.77, "Zr–Cu": 2.77}, "neighbours": {"Zr": "4 Cu at 2.77 Å, 4 Mo at 2.77 Å and 6 Ti at 3.20 Å", "Ti": "4 Mo at 2.77 Å, 4 Cu at 2.77 Å and 6 Zr at 3.20 Å", "Mo": "4 Ti at 2.77 Å, 4 Zr at 2.77 Å and 6 Cu at 3.20 Å", "Cu": "4 Zr at 2.77 Å, 4 Ti at 2.77 Å and 6 Mo at 3.20 Å"}, "lowest_mixture_of_other_formulas": [{"formula": "Zr2TiMo3", "space_group": "R-3m", "share_of_atoms": 0.39, "formation_energy_eV_per_atom": -0.132, "structure_is_from": "our own calculations"}, {"formula": "Zr7Cu10", "space_group": "Cmce", "share_of_atoms": 0.291, "formation_energy_eV_per_atom": -0.183, "structure_is_from": "the Materials Project"}, {"formula": "Ti2Cu", "space_group": "I4/mmm", "share_of_atoms": 0.236, "formation_energy_eV_per_atom": -0.117, "structure_is_from": "the Materials Project"}, {"formula": "TiMo2", "space_group": "I4/mmm", "share_of_atoms": 0.082, "formation_energy_eV_per_atom": -0.147, "structure_is_from": "OQMD"}], "energy_above_that_mixture_meV_per_atom": 92}, "structure": {"cell": {"a": 6.403}, "sites": [["Zr", "4a", 0, 0, 0], ["Ti", "4b", 0.5, 0.5, 0.5], ["Mo", "4c", 0.25, 0.25, 0.25], ["Cu", "4d", 0.75, 0.75, 0.75]], "relaxed_in": "r²SCAN", "before_relaxation": {"source": "a calculated one from the Alexandria database", "space_group": "F-43m", "cell": {"a": 6.445}, "sites": [["Zr", "4a", 0, 0, 0], ["Ti", "4b", 0.5, 0.5, 0.5], ["Mo", "4c", 0.25, 0.25, 0.25], ["Cu", "4d", 0.75, 0.75, 0.75]]}}, "notes_on_the_results": {"notes": ["The formation energy is relative to ω-Zr (lower in r²SCAN than its usual form), ω-Ti (lower in r²SCAN than its usual form), bcc Mo and fcc Cu.", "No lower state came from starting with parallel or opposed spins."]}, "run_times": {"relaxation_and_ground_state": ["The learned potential PET-MAD, first guess at the structure, which DFT may not use (4 atoms): 13 s on 4 vCPUs (AMD EPYC).", "r²SCAN single point, 12 runs: from 3 s (4 atoms, 8×8×8 k-mesh, light settings) to 23 s (8 atoms, 256 k-points, spin-polarised, light settings) on 4 vCPUs, summing to 1.8 min.", "r²SCAN relaxation, 2 runs (4 atoms, 4 steps): 6 s (8×8×8 k-mesh) and 16 s (15×15×15 k-mesh) on 4 vCPUs (AMD EPYC).", "r²SCAN single point with band energies (4 atoms, 9×9×9 k-mesh, bands at 132 k-points): 14 s on 4 vCPUs (Intel Xeon).", "Together these used 10 vCPU-minutes."]}}